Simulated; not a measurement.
{"formula": "SrLaSe2", "space_group": "P4/mmm", "property": "optical response and colour of a metal", "method": {"name": "r²SCAN+rVV10", "program": "dft", "known_error": "In our tests on 21 metals, its reflectance near 633 nm missed the measured one by 4 percentage points in the median, but by 19 to 28 in copper, TiN and AuAl₂, and in an earlier test by 38 in VN."}, "notes": ["The spectrum is that of independent particles, without local fields or spin–orbit coupling. The free electrons' damping isn't calculated, but taken as 0.1 eV. The transitions between bands are smeared by 0.1 eV, and their lifetimes, which would smooth peaks and dips, are left out.", "A reflectance is a flat surface's at normal incidence, and the colour is that of its mirror reflection in daylight. They and ε are means over polarisations. The film is free-standing and has that mean ε, and the sunlight is AM1.5G. The sphere is far smaller than the wavelength, and a value for a range is a mean over photon energy. The dip is the lowest clear local minimum from 390 to 750 nm, and its place is only rough.", "r²SCAN+rVV10 misplaces the f levels of La, so the transitions from or to them are unreliable.", "The lowest plasmon is taken as the first energy at which ε₁ rises through zero with an ε₂ under 2, or under 5 if that zero is sharp. The strongest peak of energy loss can lie far higher. Over 8 eV ε₁ often grazes zero, so the plasmon can be many eV wide, and another zero could have counted. Its energy hasn't been tested against measurement."], "structure": {"cell": {"a": 4.336, "c": 6.149}, "sites": [["Sr", "1a", 0, 0, 0], ["La", "1d", 0.5, 0.5, 0.5], ["Se", "1b", 0, 0, 0.5], ["Se", "1c", 0.5, 0.5, 0]], "relaxed_in": "r²SCAN+rVV10", "starting_structure": "a calculated one from the Alexandria database"}, "values": {"unscreened_plasma_energy_of_free_electrons_eV": 4.1, "least_unscreened_plasma_energy_over_polarisations_eV": 3.91, "polarisation_of_plasmon_and_onset": "none, as they are those of the mean ε", "lowest_plasmon_eV": 11.32, "interband_onset_eV": null, "reflectance_percent": {"450 nm": 9, "550 nm": 9, "633 nm": 15, "650 nm": 15}, "permittivity_at_633_nm": {"ε1": 1.0, "ε2": 2.5}, "dip_in_reflectance": {"wavelength_nm": 510, "reflectance_percent": 5}, "interband_ε2": {"0.5 eV": 0.64, "0.75 eV": 0.29, "1 eV": 0.31, "1.25 eV": 0.66, "1.5 eV": 1.7, "2 eV": 2.2, "3 eV": 0.32, "5 eV": 7.9}, "colour_CIELAB": {"L*": 38, "a*": 16, "b*": 5, "C*": 17}, "sunlight_absorbed_by_an_opaque_piece_percent": 62, "daylight_through_a_10_nm_film_percent": 83, "width_of_hyperbolic_range_eV": 0.0, "absorption_of_a_small_sphere_in_water_um2_per_um3": {"400 to 700 nm": 10, "700 to 1350 nm": 30}, "mean_interband_ε2_from_800_to_2500_nm": 0.65}, "ground_state": {"method": "r²SCAN+rVV10", "program": "dft", "energy_above_hull_meV_per_atom": 38, "magnetic_order": "none"}, "notes_on_the_results": {"notes": ["The free electrons' plasma energy is 4.10 eV (4.2 across c and 3.9 along c). The mean ε₁ first rises through zero at 1.60 eV, but with an ε₂ of 2.5 that is too damped to count as a plasmon. With such a loss a zero counts only if its width is under a fifth of its energy, and this one's width is 1.04 eV. The lowest zero that is sharp, or has little loss, is the plasmon at 11.32 eV. By axis, the lowest plasmons are: none under 8 eV (a zero at 1.60 eV is too damped) across c and 6.96 eV (a zero at 1.61 eV is too damped) along c.", "Up to 8 eV, the mean ε₂ of the transitions between bands has local peaks of 2.2 at 1.8 eV and 8.3 at 5.2 eV. It is already over 1 at 0.3 eV, the lowest energy that is looked at, so no onset is given. But it falls under 1 higher up. Counting only energies below 5 eV, it stays there longest from 2.42 eV, and that stretch ends at 3.59 eV. A clear window, in which it stays under 1 just above the plasmon, is looked for only where the plasmon lies under 5 eV.", "At 633 nm, depending on the polarisation, it reflects 17% across c and 10% along c, a contrast of 7 points.", "Between 0.5 and 5 eV, a small sphere of it in water absorbs with its most prominent peak at 1.32 eV, where its cross-section for each volume is 99 μm² per μm³ and ε is −3.6 + 1.0i for the polarisation that absorbs most. The sphere's plasmon needs ε₁ near −3.5 and a small ε₂.", "From 5.97 eV to 6.96 eV, ε₁ is negative for one polarisation and positive for another, and that is the widest of several such stretches. But to count as hyperbolic it has to be larger in size than ε₂ in both, and no such range is 0.05 eV wide. Within that stretch it comes nearest at 6.63 eV, where ε is 2.2 + 6.9i across c and −1.5 + 4.6i along c."]}, "run_times": {"this_property": ["r²SCAN+rVV10 single point with independent-particle optics (4 atoms, 490 k-points, 245-point k-mesh for the optics, 77 bands, k·p interpolation between the k-points): 40 s on 4 vCPUs (Intel Xeon)."]}}